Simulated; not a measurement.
{"formula": "MgBeSe2", "space_group": "I-42d", "property": "point defect", "of": {"defect": "interstitial Mg"}, "method": {"name": "HSE06 supercell at one k-point, with the atoms held where r²SCAN left them after a search in PBEsol, and corrected for its size", "program": "VASP 6.6.1, with our DFT code for the band gap and the permittivities, and pydefect 0.10.1 for the correction"}, "notes": ["Charges from +2 to 0 were calculated, in a supercell of 48 atoms whose images lie 10.4 Å apart. There, at one mean-value k-point, away from Γ, VASP relaxed eight defect structures with PBEsol, and then, with r²SCAN, the best at each charge that the defect held. A relaxation stops, often at its first step in the second functional, once it is predicted to gain under 4 meV more in the first or 8 meV in the second, and that gain is counted. One that runs out of steps may have up to 50 meV left. The size correction (after Kumagai and Oba) uses a static permittivity of 7.5 to 7.7 by axis.", "Only its likeliest places were calculated, so a lower one may have been missed. Only the nearest neighbours are listed, so longer bonds may be left out.", "The remaining notes are on the crystal's structure and ground state.", "The gap in r²SCAN is typically 20 to 30% too narrow, by our tests."], "caution": "Some of these results are doubtful; see the notes after them.", "values": {"host_band_gap_eV": 3.65, "stable_charges": [2, 1, 0], "further_charges_may_be_stable": true, "transition_levels": [{"charges": "+2/+1", "above_valence_band_eV": 2.98, "below_conduction_band_eV": 0.67}, {"charges": "+1/0", "above_valence_band_eV": null, "below_conduction_band_eV": null}]}, "structure": {"cell": {"a": 5.644, "c": 10.715}, "sites": [["Mg", "4a", 0, 0, 0], ["Be", "4b", 0, 0, 0.5], ["Se", "8d", 0.2962, 0.25, 0.125]], "relaxed_in": "r²SCAN", "starting_structure": "a calculated one from the Alexandria database"}, "ground_state": {"method": "r²SCAN", "program": "our DFT code", "energy_above_hull_meV_per_atom": 44, "magnetic_order": "none"}, "notes_on_the_results": {"notes": ["VASP then ran HSE06 on four of the defect's structures and on the perfect cell, with the atoms held. Those are the states that were stable in r²SCAN or might become so, and the hybrid hasn't tested any other charge. The valence-band top is the perfect cell's highest level, moved by r²SCAN's step from its k-point to the true top, and the gap of 3.6 eV is HSE06's by our DFT code.", "A carrier that is widely spread in r²SCAN isn't shown to be localised in the hybrid. In so small a cell its exchange with itself and the size correction then make its level too deep, so that isn't settled.", "As the Fermi level rises through the gap, the defect's charge goes from +2 to +1, then 0. (+2/+1) lies 2.98 eV above the valence-band top and 0.67 eV below the conduction-band bottom. (+1/0) isn't settled, and came out 3.34 eV above the valence-band top and 0.31 eV below the conduction-band bottom. No negative state was found to be stable in the gap.", "Counting from the valence-band top, the study from r²SCAN's energies, in the same gap, has (+2/+1) at 2.72 eV; (+1/0) not settled. That study's energy at a charge of +1 isn't plain r²SCAN's, whose self-interaction tends to spread a carrier. The trapped electron's energy is taken from its orbital, as calculated in the same structure without that carrier. Not all of that study's levels are settled.", "At a charge of +2, it has 2 Be at 2.62 Å, 6 Se at 2.67 to 2.82 Å and 2 Mg at 2.79 Å. At a charge of +1, with one unpaired electron and 35% of the atoms' spin on one Mg, it has 5 Se at 2.51 to 2.80 Å, 2 Be at 2.54 Å and 2 Mg at 2.70 to 2.73 Å. At a charge of 0, it has 5 Se at 2.50 to 2.88 Å, 2 Be at 2.53 to 2.56 Å and 2 Mg at 2.60 to 2.63 Å.", "With self-interaction taken out, the study in r²SCAN traps an electron 0.93 eV from the conduction-band bottom, at a charge of +1. Methods can differ by half an eV or more on such a carrier, even on one structure.", "No run was made at a negative charge, since the search stops where PBEsol shows no level of the defect's own for more electrons, so such a state isn't ruled out.", "HSE06 often makes so wide a gap too narrow, by a few tenths of an eV or, in the widest, by over 2 eV, so levels may lie further from one edge or both than is given, and one just inside the true gap may be missed."], "on_the_method": {"known_error": "This sort of defect wasn't checked systematically, but donors' levels deeper than 0.1 eV were 0.3 eV from measured ones on average, and anion vacancies' 0.5 eV."}}, "run_times": {"this_property": ["Our DFT code, r²SCAN single point (8 atoms, 75 k-points): 3 s on 4 vCPUs (Intel Xeon 6975P-C).", "Our DFT code, HSE06 single point with band energies (8 atoms, 32 k-points, bands at 1 k-point): 23 s on 16 vCPUs (AMD EPYC).", "Our DFT code, r²SCAN single point with band energies (8 atoms, 5×5×5 k-mesh, bands at 4 k-points): 10 s on 4 vCPUs (AMD EPYC).", "Our DFT code, r²SCAN DFPT Γ-point phonons, permittivity and Born charges with their ground state (8 atoms, 75 k-points, further k-points of its own for the field's response): 20 s on 16 vCPUs (AMD EPYC).", "pydefect, finite-size charge corrections, 15 runs: 2 to 4 s each on 4 vCPUs, summing to 45 s.", "Its runs, timed or not, include those on the perfect crystal, and the semilocal search for the defect's structures."]}}